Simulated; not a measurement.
{"conductor": "Mo (bcc)", "boundary": "Σ7 (321)[-111] symmetric tilt boundary", "disorientation_deg": 38.2, "guest": "Mg", "series": ["The resistance that guests add to the Σ7 (321)[-111] symmetric tilt boundary of Mo (bcc)", "The resistance that Mg adds to conductors' grain boundaries"], "method": "Landauer transmission at zero bias between two semi-infinite perfect crystals, from plane-wave PAW DFT in our DFT code, in r²SCAN, PBEsol and LAK (the meta-GGA of Lebeda, Aschebrock and Kümmel), all on one structure. The junction's potential comes from a slab of 59 atoms, with about 15 Å or more of each crystal, k-points that span 38 Å or more, a Gaussian smearing of 0.1 eV and no search for lower electronic states. Each crystal's potential comes from a bulk run of its own. The plane waves fade out smoothly around 450 eV in r²SCAN, 300 eV in PBEsol and 570 eV in LAK. The conductance per area, G, is averaged over the electrons' energies at 300 K, with the atoms at rest, and is summed over 1,606 inequivalent k-points in r²SCAN, which the program refined. With G₁ and G₂ the perfect crystals' ballistic conductances, the specific resistance is 1/G − (1/G₁ + 1/G₂)/2, a formula that takes the arriving electrons' directions to be randomised. 1 fΩ m² is 10⁻¹⁵ Ω m². Those sizes and methods are of the cell with 5.38 guests per nm². The clean boundary has the same cutoffs, in its own repeat.", "structure_found_by": "The clean boundary is flat, ordered and at 0 K. 2,444 trials on interatomic potentials, ranked by the learned potential PET-MAD, proposed its forms. r²SCAN relaxed the best in a periodic bicrystal, whose boundaries are about 13 Å apart, and this is the lowest that ended soundly, or the simplest that ties with it. It was then set between two perfect crystals at r²SCAN's lattice, which were held at the offset of that bicrystal's grains, and r²SCAN relaxed the 20 Å between them again, in a slab with about 7 Å or more of each. At 1.08 guests per nm², a learned potential proposed the guest's sites, r²SCAN relaxed 6 of them, and the lowest sound one was taken. Each denser cell starts from that site in a smaller repeat, with no new search, so it needn't be the lowest form at its coverage, and whether it would form wasn't calculated. Every cell was relaxed as a bicrystal with guests at one of its two boundaries, whose grains could part and slide, and then between perfect crystals as the clean one was. The guests are an ordered array, and not a random one. The dilute guest had no moment over 0.1 μB, so no cell has spin.", "tests": "On 15 ordered grain boundaries in 11 conductors, 25 Å of each crystal in the slab changed the resistance by at most 0.5%. Relaxing a region about 10 Å thicker around each of those boundaries changed its resistance by at most 2%. As a second code, SIESTA with TBtrans repeated 200 of our smaller ordered boundaries in PBEsol, on the same structures and by the same formula. Of those, 95 had a guest, and 183 were drawn at random. It gave no result on 2 more. Our DFT code's whole resistance differed from SIESTA's by a median 1.3%, and by at most 20%. In seven null tests, in which the guest was the host's own atom in a shaken supercell, the resistance came within 1.5% of the clean boundary's, and our margin for a real change is twice that. Without the refined run, what the guests add in the main method moved by a median 0.2% of the clean boundary's resistance, and by at most 3%, in 51 cells of 19 cases. A null test at copper's coherent twin was then 3.6% off, so without that run the margin is 7% at a boundary that reflects under a tenth.", "lab_check": "We found no usable measurement of what a known amount of an impurity adds to a boundary's resistance. On elemental metals' clean boundaries this method missed its lab check, as in earlier studies, since real polycrystals resisted up to several times as much.", "the_dilute_site": {"about": "In r²SCAN, PBEsol and RPBE, on r²SCAN's structures, scaled to each method's lattice, at a fixed length and at 0 K. A negative energy favours the boundary over the guest's lowest site in the bulk. In 20 tests, twice the area moved such an energy by about 0.04 eV on average (3 to 6% of the mean size), and by 0.2 eV at most. The lab check above isn't of these energies.", "sort": "in place of Mo", "distance_from_the_boundary's_plane_A": 0.69, "segregation_energy_eV": {"r²SCAN": -0.5, "PBEsol": -0.48, "RPBE": -0.51}}, "by_coverage": [{"guests_per_nm2": 1.08, "guests'_spacing_along_their_rows_and_between_those_A": [9.3, 9.9], "doubts": ["Some of these results are doubtful; see the notes after them."], "results": {"r²SCAN": {"specific_resistance_fOhm_m2": 0.854, "conductance_per_fOhm_m2": 0.5906, "perfect_crystal's_ballistic_conductance_per_fOhm_m2": 1.19, "percent_of_channels_reflected": 50.4, "program's_estimate_of_the_k_sum's_error_in_the_conductance_percent": 0.8}, "PBEsol": {"specific_resistance_fOhm_m2": 0.82, "conductance_per_fOhm_m2": 0.613, "perfect_crystal's_ballistic_conductance_per_fOhm_m2": 1.23, "percent_of_channels_reflected": 50.3, "program's_estimate_of_the_k_sum's_error_in_the_conductance_percent": 0.8}, "LAK": {"specific_resistance_fOhm_m2": 0.895, "conductance_per_fOhm_m2": 0.5656, "perfect_crystal's_ballistic_conductance_per_fOhm_m2": 1.15, "percent_of_channels_reflected": 50.6, "program's_estimate_of_the_k_sum's_error_in_the_conductance_percent": 0.8}}, "clean_boundary's_specific_resistance_fOhm_m2": {"r²SCAN": 0.767, "PBEsol": 0.738, "LAK": 0.802}, "added_resistance_fOhm_m2": {"r²SCAN": 0.088, "PBEsol": 0.082, "LAK": 0.094}, "added_as_percent_of_the_clean": {"r²SCAN": 11, "PBEsol": 11, "LAK": 12}, "agreement": "All 3 methods with a value have it raise the resistance, by 11% to 12%.", "in_r²SCAN": {"guest's_neighbours_within_1.25_times_its_shortest_bonds_A": {"Mo": [2.78, 2.86, 2.86, 2.89, 2.9, 3.08, 3.13, 3.15, 3.17, 3.2, 3.21, 3.32, 3.49]}, "widening_over_the_clean_boundary_A": 0.02, "grains'_slide_from_the_start_A": 0.21, "largest_change_in_a_distance_under_3.5_A_from_the_start_A": 0.15, "guest's_Bader_charge_e": 1.56}, "notes_on_the_results": {"doubts": ["In r²SCAN and PBEsol and LAK this cell or the clean one lacks the second, refined self-consistent run, so their difference is less sure.", "In the transmission's longer slab r²SCAN leaves a force of 0.12 eV/Å on a relaxed atom."]}}, {"guests_per_nm2": 2.69, "guests'_spacing_along_their_rows_and_between_those_A": [5.5, 6.8], "doubts": ["Some of these results are doubtful; see the notes after them."], "results": {"r²SCAN": {"specific_resistance_fOhm_m2": 0.967, "conductance_per_fOhm_m2": 0.5535, "perfect_crystal's_ballistic_conductance_per_fOhm_m2": 1.19, "percent_of_channels_reflected": 53.5, "program's_estimate_of_the_k_sum's_error_in_the_conductance_percent": 0.8}, "PBEsol": {"specific_resistance_fOhm_m2": 0.918, "conductance_per_fOhm_m2": 0.5785, "perfect_crystal's_ballistic_conductance_per_fOhm_m2": 1.23, "percent_of_channels_reflected": 53.1, "program's_estimate_of_the_k_sum's_error_in_the_conductance_percent": 0.7}, "LAK": {"specific_resistance_fOhm_m2": 1.03, "conductance_per_fOhm_m2": 0.5269, "perfect_crystal's_ballistic_conductance_per_fOhm_m2": 1.15, "percent_of_channels_reflected": 54.0, "program's_estimate_of_the_k_sum's_error_in_the_conductance_percent": 0.8}}, "clean_boundary's_specific_resistance_fOhm_m2": {"r²SCAN": 0.767, "PBEsol": 0.738, "LAK": 0.802}, "added_resistance_fOhm_m2": {"r²SCAN": 0.201, "PBEsol": 0.179, "LAK": 0.224}, "added_as_percent_of_the_clean": {"r²SCAN": 26, "PBEsol": 24, "LAK": 28}, "agreement": "All 3 methods with a value have it raise the resistance, by 24% to 28%.", "in_r²SCAN": {"guest's_neighbours_within_1.25_times_its_shortest_bonds_A": {"Mo": [2.76, 2.76, 2.77, 2.85, 2.93, 3.07, 3.14, 3.17, 3.2, 3.21, 3.22, 3.25]}, "widening_over_the_clean_boundary_A": 0.04, "grains'_slide_from_the_start_A": 0.32, "largest_change_in_a_distance_under_3.5_A_from_the_start_A": 0.22, "guest's_Bader_charge_e": 1.56}, "notes_on_the_results": {"doubts": ["In r²SCAN and PBEsol and LAK this cell or the clean one lacks the second, refined self-consistent run, so their difference is less sure.", "In the transmission's longer slab r²SCAN leaves a force of 0.12 eV/Å on a relaxed atom."]}}, {"guests_per_nm2": 5.38, "guests'_spacing_along_their_rows_and_between_those_A": [2.7, 6.8], "doubts": ["Some of these results are doubtful; see the notes after them."], "results": {"r²SCAN": {"specific_resistance_fOhm_m2": 1.06, "conductance_per_fOhm_m2": 0.527, "perfect_crystal's_ballistic_conductance_per_fOhm_m2": 1.19, "percent_of_channels_reflected": 55.8, "program's_estimate_of_the_k_sum's_error_in_the_conductance_percent": 0.7}, "PBEsol": {"specific_resistance_fOhm_m2": 1.0, "conductance_per_fOhm_m2": 0.5507, "perfect_crystal's_ballistic_conductance_per_fOhm_m2": 1.23, "percent_of_channels_reflected": 55.3, "program's_estimate_of_the_k_sum's_error_in_the_conductance_percent": 0.7}, "LAK": {"specific_resistance_fOhm_m2": 1.12, "conductance_per_fOhm_m2": 0.5019, "perfect_crystal's_ballistic_conductance_per_fOhm_m2": 1.15, "percent_of_channels_reflected": 56.2, "program's_estimate_of_the_k_sum's_error_in_the_conductance_percent": 0.7}}, "clean_boundary's_specific_resistance_fOhm_m2": {"r²SCAN": 0.767, "PBEsol": 0.738, "LAK": 0.802}, "added_resistance_fOhm_m2": {"r²SCAN": 0.291, "PBEsol": 0.266, "LAK": 0.318}, "added_as_percent_of_the_clean": {"r²SCAN": 38, "PBEsol": 36, "LAK": 40}, "agreement": "All 3 methods with a value have it raise the resistance, by 36% to 40%.", "in_r²SCAN": {"guest's_neighbours_within_1.25_times_its_shortest_bonds_A": {"Mg": [2.73, 2.73], "Mo": [2.78, 2.91, 2.91, 3.19, 3.2, 3.21, 3.22, 3.25, 3.25, 3.28]}, "widening_over_the_clean_boundary_A": 0.11, "grains'_slide_from_the_start_A": 0.4, "largest_change_in_a_distance_under_3.5_A_from_the_start_A": 0.23, "guest's_Bader_charge_e": 1.52}, "notes_on_the_results": {"doubts": ["From its start at the searched site the grains slid by 0.4 Å, and neighbours' distances changed by up to 0.2 Å. So the boundary has changed its form, and the added resistance includes that.", "In r²SCAN and PBEsol and LAK this cell or the clean one lacks the second, refined self-consistent run, so their difference is less sure.", "In the transmission's longer slab r²SCAN leaves a force of 0.11 eV/Å on a relaxed atom."]}}], "the_boundary": {"about": "In r²SCAN, for the clean boundary in the periodic bicrystal. A bond joins atoms within 3.8 Å. An atom is disturbed if its neighbours lie, as a root mean square, over a tenth of the shortest bond from their places in either grain.", "lattice_constants_A": [3.151, 3.151, 3.151], "energy_J_m2": 1.988, "excess_volume_A3_per_A2": 0.24, "repeat's_area_A2": 18.6, "the_boundary's_plane_is": "no mirror or glide plane", "disturbed_atoms_per_nm2": 32.3, "net_bonds_missing_per_nm2": 10.8, "shortest_distances_A": {"bicrystal": {"Mo–Mo": 2.5}, "bulk": {"Mo–Mo": 2.73}}}, "structure_at_5.38_guests_per_nm2": {"guest's_place_among_the_atoms_between_counted_from_0": 11, "repeat_in_the_plane_A": [[2.7287, 0.0, 0.0], [-0.9096, 6.8065, 0.0]], "lower_crystal": {"fills_the_heights_below_A": 3.267, "vectors_A": [[2.7287, 0.0, 0.0], [-0.9096, 6.8065, 0.0], [-0.9096, 2.4309, 0.8421]], "atoms_A": [["Mo", -0.015, 4.606, 6.214]]}, "atoms_between_A": [["Mo", 1.805, 4.116, 3.69], ["Mo", 0.89, 6.546, 4.525], ["Mo", 0.888, 2.171, 5.365], ["Mo", -0.017, 4.598, 6.213], ["Mo", -0.019, 0.232, 7.055], ["Mo", 1.814, 2.664, 7.906], ["Mo", 0.895, 5.094, 8.727], ["Mo", 0.896, 0.715, 9.575], ["Mo", -0.012, 3.146, 10.443], ["Mo", 1.785, 5.542, 11.207], ["Mo", 1.797, 1.255, 12.065], ["Mg", 0.758, 3.532, 13.546], ["Mo", -0.057, 6.192, 13.547], ["Mo", 1.803, 1.256, 15.026], ["Mo", 1.791, 5.545, 15.886], ["Mo", -0.004, 3.149, 16.645], ["Mo", 0.904, 0.72, 17.517], ["Mo", 0.903, 5.097, 18.368], ["Mo", 1.82, 2.666, 19.183], ["Mo", -0.014, 0.235, 20.039], ["Mo", -0.004, 4.602, 20.878], ["Mo", 0.897, 2.18, 21.728], ["Mo", 0.907, 6.549, 22.558]], "upper_crystal": {"fills_the_heights_above_A": 22.983, "vectors_A": [[-2.7287, 0.0, 0.0], [0.9096, -6.8065, 0.0], [0.9096, -2.4309, 0.8421]], "atoms_A": [["Mo", 1.812, 2.667, 19.194]]}}, "run_times": ["r²SCAN relaxation between two leads, in our DFT code, 2 runs (39 atoms): 66 to 89 s each on 16 vCPUs (AMD EPYC, Intel Xeon 6975P-C).", "r²SCAN relaxation of a bicrystal and its third vector, in our DFT code, 2 runs (150 atoms): 181 to 548 s each on 32 vCPUs (AMD EPYC, Intel Xeon).", "r²SCAN relaxation between two leads, in our DFT code (195 atoms): 26 s on one H100.", "r²SCAN transmission in our DFT code, 2 runs (118 to 295 atoms): 151 to 542 s each on one H100.", "PBEsol transmission in our DFT code, 2 runs (118 to 295 atoms): 115 to 513 s each on one H100.", "LAK transmission in our DFT code, 2 runs (118 to 295 atoms): 161 to 743 s each on one H100.", "r²SCAN transmission in our DFT code, 2 runs (59 atoms): 2,226 to 3,585 s each on 16 vCPUs (Intel Xeon).", "PBEsol transmission in our DFT code, 2 runs (59 atoms): 1,383 to 2,670 s each on 16 vCPUs (Intel Xeon).", "LAK transmission in our DFT code, 2 runs (59 atoms): 2,374 to 2,984 s each on 16 vCPUs (AMD EPYC 9755, Intel Xeon 6975P-C).", "r²SCAN relaxation of a bicrystal and its third vector, in our DFT code, 4 runs (30 to 60 atoms): 48 to 153 s each on 16 vCPUs (AMD EPYC, AMD EPYC 9755).", "r²SCAN relaxation between two leads, in our DFT code (78 atoms): 191 s on 32 vCPUs (Intel Xeon)."]}